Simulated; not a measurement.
{"step": "SiH2I* → SiHI* + H*", "face": "tetragonal MoSi₂(110)", "about": "Part of a network of reactions for the thermal atomic layer deposition of MoSi2 on itself. The slab was cut from the crystal at rev-vdW-DF2's lattice (a = 3.215, c = 7.867 Å), and is 6.8 Å thick, with its lowest 50% of atoms held and Mo and Si outermost. In rev-vdW-DF2 its surface energy is 8% above that of the lowest face that was tried, (112), at chemical potentials midway between those of the film's equilibria with its two neighbouring solids. In rev-vdW-DF2's tests of this slab with Cl, CO and an adatom, a finer k-mesh than the energies' moved an energy of adsorption by up to 0.005 eV (0.2%), a wider cell (where the site was the same) by 0.007 eV (0.3%), and more held layers by 0.04 eV (2.1%), where the percentages are of those energies' mean size. The film is taken to be this form of the crystal, though it may grow in another, or be amorphous.", "method": "Plane-wave PAW DFT in our DFT code. rev-vdW-DF2 made the structures and vibrations, from starts that learned potentials proposed, and r²SCAN+rVV10, optB88-vdW and RPBE are single points on those structures. optB88-vdW is close kin to rev-vdW-DF2, so their agreement shows little, and RPBE has no dispersion, so it binds large fragments too weakly. A star marks what is adsorbed. Each fragment is alone in its cell on a clean face, where a film that grows is crowded and rough. Energies are electronic, with no zero-point energy unless they say so. The slab is Mo28Si56, with its lowest 42 atoms held, in a cell of 1.25 nm² by 22.5 Å, with a dipole correction. Its k-mesh is 2×2 shifted for structures and 3×3 for energies, which are extrapolated from a Gaussian smearing of 0.2 eV. Each energy had a search for lower electronic states. rev-vdW-DF2's also tested for a magnet, and the other methods have spin only where it found one. Wavenumbers are with the slab held still, so by the reduced mass the stretch of a bond to one of its atoms is too low, by up to about half where that atom is much the lighter. Reactants and products are each at their lowest found, and apart, from runs that aren't among those timed here. Atoms count as bonded within 1.22 times the sum of their covalent radii plus 0.1 Å, and hollows of different stacking aren't told apart.", "search": "The learned potential PET-MAD began 18 scans and 40 guesses with the bonds half made, and refined the lowest, which it also tried at 24 other places. Another learned potential climbed from 32 copies of the lowest tops. DFT tried 3 of the lowest paths, and a lower one may exist. Moves between sites and conformers are taken to be faster than the step. One calculator jumped between all these structures, which is the likely cause of any warning on its trajectory's energy.", "known_errors": ["Against 15 barriers of small molecules on Ru, Rh, Ir and NiAl, derived from measurements (three are those of functionals that match molecular beams, one of them RPBE), the mean absolute error was 0.41 eV (46% of the mean size) in rev-vdW-DF2, 0.50 (55%) in r²SCAN+rVV10, 0.35 (39%) in optB88-vdW and 0.16 (18%) in RPBE. On average rev-vdW-DF2 put the 7 from the gas 0.56 eV (77%) too low, the 5 splittings on the surface 0.29 eV (31%) too low and the 3 recombinations 0.28 eV (22%) too high. In rev-vdW-DF2, 29 differences between them of over 0.2 eV (0.87 on average) were 58% off, and 86% had the right sign. So rev-vdW-DF2 missed our pass mark (0.2 eV and 25%, with differences under 50% off and 85% right in sign). RPBE met it. Trends between faces are barely tested. No measured case had a halogen, a precursor or a large ligand, or was on Mo or a silicide.", "A random 162 steps were searched again on PET-MAD alone, about three times as hard and from another seed. In rev-vdW-DF2 its top was over 0.1 eV lower (about 14% of a typical barrier) in 24, and that much higher in 11. Only 10 of the lower ones were converged saddles that lead to the products, and those were at most 0.5 eV lower.", "As a test of the program alone, VASP made r²SCAN+rVV10 single points on the same structures for 1099 steps of smaller fragments without spin. Its barriers differed from our DFT code's by a mean 0.004 eV (0.6% of their mean size), and by at most 0.03."], "outcome": "The top is a saddle that was converged on DFT's forces, with a negative curvature along its mode. DFT relaxations from its two sides gave the structures before and after it. Those could stop at 0.05 eV/Å, so either may be a shelf and no true minimum.", "top_above_the_reactants_eV": {"rev-vdW-DF2": 0.23, "r²SCAN+rVV10": 0.24, "optB88-vdW": 0.32, "RPBE": 0.32, "range": "0.09 eV, 32% of their mean size (0.09 eV without RPBE)"}, "reaction_energy_eV": {"rev-vdW-DF2": 0.16, "r²SCAN+rVV10": 0.21, "optB88-vdW": 0.21, "RPBE": 0.29, "range": "0.13 eV, 60% of their mean size (0.05 eV without RPBE)", "signs": "agree"}, "rates": {"about": "By transition-state theory, at kT/h over the highest in free energy of the top and the two sides, with no tunnelling, diffusion or count of equivalent paths. Where two fragments meet, a constant is per site, and is to be multiplied by both coverages. The adsorbate's atoms vibrate harmonically on a rigid slab, with imaginary modes and those under 50 cm⁻¹ raised to that, which understates the entropy of what is loosely bound.", "°C": [200, 300, 400], "forward": {"rev-vdW-DF2_zero_point_change_to_the_top_eV": -0.08, "rev-vdW-DF2_prefactor_over_the_top_at_300_°C_per_s": "4.8e+12", "log10_rate_constant_per_s": {"rev-vdW-DF2": [11.0, 11.4, 11.6], "r²SCAN+rVV10": [10.9, 11.2, 11.5], "optB88-vdW": [10.0, 10.6, 10.9], "RPBE": [10.1, 10.6, 10.9], "range": [1.0, 0.8, 0.7], "range_without_RPBE": [1.0, 0.8, 0.7]}}, "backward": {"rev-vdW-DF2_zero_point_change_to_the_top_eV": 0.0, "rev-vdW-DF2_prefactor_over_the_top_at_300_°C_per_s": "3.2e+12", "log10_rate_constant_per_s": {"rev-vdW-DF2": [11.7, 11.9, 12.0], "r²SCAN+rVV10": [12.1, 12.2, 12.2], "optB88-vdW": [11.3, 11.5, 11.7], "RPBE": [12.1, 12.2, 12.2], "range": [0.8, 0.7, 0.5], "range_without_RPBE": [0.8, 0.7, 0.5]}}}, "in_rev-vdW-DF2": {"apart": {"SiH2I*": "Si to 1 Mo; I to 1 Mo", "H*": "H to 1 Mo", "SiHI*": "Si to 1 Mo and 2 Si; I to 1 Mo"}, "along_the_path": {"before": {"eV_against_the_top_on_the_structures_mesh": -0.02, "parting_Si1–H3_Å": 1.83, "bonded": "Si to 1 Mo and 2 Si; H to 1 Mo; I to 1 Mo"}, "top": {"eV_against_the_top_on_the_structures_mesh": 0.0, "parting_Si1–H3_Å": 2.36, "bonded": "Si to 1 Mo and 2 Si; H to 1 Mo; I to 1 Mo"}, "after": {"eV_against_the_top_on_the_structures_mesh": -0.01, "parting_Si1–H3_Å": 2.65, "bonded": "Si to 1 Mo and 1 Si; H to 1 Mo and 1 Si; I to 1 Mo"}}, "at_the_top": {"bonds_to_the_slab_Å": {"Si1–Si(s)": [2.3, 2.91], "Si1–Mo(s)": [2.49], "H3–Mo(s)": [1.76], "I4–Mo(s)": [2.91]}, "own_bonds_Å": {"Si1–H2": 1.5, "Si1–I4": 2.71}, "bader_charge_e": -0.47, "bader_charges_e": {"Si1": 0.82, "H2": -0.62, "H3": -0.29, "I4": -0.38}, "work_function_eV": {"clean": 4.45, "with_it": 4.55}, "d_band_centre_of_the_bonded_atoms_when_clean_eV": -0.11, "largest_move_of_a_slab_atom_Å": 0.27, "wavenumbers_cm-1": "69i 40 59 91 158 230 320 350 462 654 1685 2092", "structure_Å": "Si1 0.00 0.00 1.91; H2 -0.72 0.50 3.13; H3 0.76 2.20 1.52; I4 0.44 -2.54 2.75; Si(s) 1.77 -1.18 -0.07; Si(s) -1.04 -0.84 0.04; Mo(s) 0.90 1.32 0.00; Mo(s) 0.04 -3.21 -0.06"}}, "run_times": ["a search for a fragment's poses with the learned potential PET-MAD (88 atoms): 174 s on 16 vCPUs (AMD EPYC).", "a search for a step's saddles with the learned potential PET-MAD (88 atoms): 2,092 s on 16 vCPUs (Intel Xeon).", "rev-vdW-DF2 search for a saddle and its ends in our DFT code, with the learned potential PET-MAD choosing the steps, 2 runs (88 atoms): 625 to 663 s each on 16 vCPUs (AMD EPYC).", "rev-vdW-DF2 relaxation of a slab in our DFT code (84 atoms): 23 s on 16 vCPUs (AMD EPYC).", "rev-vdW-DF2 single point on a slab in our DFT code, with a search for lower electronic states, 3 runs (84 to 88 atoms): 35 to 382 s each on 16 vCPUs (AMD EPYC, Intel Xeon).", "r²SCAN+rVV10 single point on a slab in our DFT code, with a search for lower electronic states, 2 runs (84 to 88 atoms): 251 to 601 s each on 16 vCPUs (Intel Xeon).", "optB88-vdW single point on a slab in our DFT code, with a search for lower electronic states, 2 runs (84 to 88 atoms): 34 to 63 s each on 16 vCPUs (AMD EPYC, Intel Xeon).", "RPBE single point on a slab in our DFT code, with a search for lower electronic states, 2 runs (84 to 88 atoms): 101 to 125 s each on 16 vCPUs (Intel Xeon).", "searches for saddles and their ends with a learned potential, and not DFT (88 atoms): 19 s on one shared H100.", "rev-vdW-DF2 force constants of an adsorbate by finite differences in our DFT code (88 atoms): 267 s on 16 vCPUs (AMD EPYC)."]}